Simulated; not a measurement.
{"formula": "MnNpCl5", "space_group": "C2/c", "property": "relaxed structure and formation energy", "method": {"name": "r²SCAN+U+rVV10 (U = 1.7 eV on Mn)", "program": "dft", "known_error": "On oxides and halides with a U in our tests, it missed measured formation enthalpies by 0.03 eV per atom and volumes by 2% on average."}, "notes": ["A learned potential took the relaxation's first steps, and DFT finished it. No distortion of lower symmetry was looked for, except any that an order of spins or orbitals brings, so the crystal may be unstable against one.", "The values with spin–orbit coupling rest on a further run, with no atom moved and the spins started along c. All the others leave it out. With Pa to Cm we haven't tested the coupling's effect on the formation energy against measurement, and it can differ much between functionals and between programs.", "The hull is built from a list of measured and predicted phases of these elements, in the same method. Most of those were relaxed by a learned potential and then loosely by DFT, which in a few left the potential's cell as it was.", "The energies of the metals with a U, and of O₂, F₂ and Cl₂, each have a shift that is fitted to measured formation enthalpies.", "A label such as Cl1 counts that element's sites, in the structure's order.", "The formation energy is relative to Mn's fitted energy, α-Np and Cl₂'s fitted energy.", "Our list of phases has no other structure of this formula, so none was compared.", "A partly filled 5f shell has several states in r²SCAN, and a calculation can end in one that is up to 0.1 eV per atom above the lowest, with another gap and another ranking of the magnetic orders.", "The moments on neptunium are the spins alone, without the orbital moment, which opposes the spin and is usually as large or larger. The real moments on neptunium, and their order, may be quite different, or they may vanish.", "Neptunium has no stable isotope, so this crystal is radioactive.", "With spin–orbit coupling a gap in r²SCAN+U+rVV10 is usually too narrow, so it needn't be nearer the real one than the gap without.", "r²SCAN+U+rVV10 can choose the wrong magnetic order, or give one to a crystal that really has none."], "caution": "Some of these results are doubtful; see the notes after them.", "structure": {"cell": {"a": 10.729, "b": 8.942, "c": 10.349, "beta": 119.13}, "sites": [["Mn", "4e", 0, 0.17, 0.25], ["Np", "4c", 0.25, 0.25, 0], ["Cl", "4e", 0, 0.6853, 0.25], ["Cl", "8f", 0.118, 0.3289, 0.1598], ["Cl", "8f", 0.1604, 0.0421, 0.47]], "relaxed_in": "r²SCAN+U+rVV10 (U = 1.7 eV on Mn)", "before_relaxation": {"source": "a calculated one from the Alexandria database", "space_group": "C2/c", "cell": {"a": 10.79, "b": 9.998, "c": 10.249, "beta": 119.78}, "sites": [["Mn", "4e", 0, 0.1397, 0.25], ["Np", "4c", 0.25, 0.25, 0], ["Cl", "4e", 0, 0.6795, 0.25], ["Cl", "8f", 0.1184, 0.2872, 0.1677], ["Cl", "8f", 0.1659, 0.0137, 0.4581]]}}, "values": {"formation_energy_eV_per_atom": -1.949, "energy_above_hull_meV_per_atom": 151, "band_gap_eV": 1.78, "gap_is_direct": true, "least_direct_gap_eV": 1.78, "density_g_per_cm3": 3.59, "volume_Å3_per_atom": 30.98, "magnetic_order": "ferrimagnetic", "kind_of_order_is_decided_in_this_method": false, "net_moment_μB_per_formula_unit": 1.0, "formation_energy_with_spin_orbit_eV_per_atom": -1.914, "band_gap_with_spin_orbit_eV": 1.66, "dimensions_of_bonding": 3, "is_polar": false, "nearest_neighbours_Å": {"Mn–Cl": 2.37, "Np–Cl": 2.73}, "neighbours": {"Mn": "4 Cl (2 at 2.37 and 2 at 2.38 Å) [MnCl₄ tetrahedron, angles 101 to 122°]", "Np": "6 Cl (2 at 2.73, 2 at 2.74 and 2 at 2.75 Å) [NpCl₆ octahedron, angles 87 to 93°]", "Cl1": "2 Np at 2.73 Å (156° apart)", "Cl2": "1 Mn at 2.38 Å and 1 Np at 2.74 Å", "Cl3": "1 Mn at 2.37 Å and 1 Np at 2.75 Å"}, "lowest_mixture_of_other_formulas": [{"formula": "NpCl3", "space_group": "P6_3/m", "share_of_atoms": 0.571, "formation_energy_eV_per_atom": -2.449, "structure_is_from": "the Materials Project"}, {"formula": "MnCl2", "space_group": "R-3m", "share_of_atoms": 0.429, "formation_energy_eV_per_atom": -1.635, "structure_is_from": "the Materials Project"}], "energy_above_that_mixture_meV_per_atom": 151}, "notes_on_the_results": {"notes": ["Through its 4 Cl, Mn shares corners with 4 Np. Through its 6 Cl, Np shares corners with 4 Mn and 2 Np (Np–Cl–Np 156°).", "The magnetic order is undecided, since the lowest states are too close to rank with confidence.", "Occupations of the d shells' natural orbitals, out of 1 for each spin, with U = 1.7 eV on Mn: Mn, majority 1.00 × 2, 0.99 × 3 and minority 0.08 × 2, 0.06, 0.04, 0.03.", "The band gap is direct, at the zone-boundary point k = (1, 0, 0). Both edges of the gap belong to the minority spin. The valence bands are as high at Γ, to within 0.01 eV. r²SCAN puts the filled 5f levels of neptunium too high and the empty ones too low, so the real gap may be much wider than r²SCAN's, as it was by 1.5 to 2 eV in our tests of three dioxides. Here k is in the reciprocal axes of the conventional cell."]}, "run_times": {"relaxation_and_ground_state": ["The learned potential PET-OMat, first guess at the structure, which DFT may not use (14 atoms): 7 s on 4 vCPUs (Intel Xeon).", "r²SCAN+U+rVV10 single point, 20 runs (spin-polarised): from 23 s (14 atoms, 36 k-points, light settings) to 17 min (28 atoms, 48 k-points) on 16 vCPUs (Intel Xeon), summing to 58 min.", "r²SCAN+U+rVV10 single point, 4 runs (14 atoms, spin-polarised, light settings): from 67 s to 2.9 min (both of those: 18 k-points) on 4 vCPUs (Intel Xeon), summing to 7.4 min.", "r²SCAN+U+rVV10 relaxation, 3 runs (spin-polarised): from 2.6 min (14 atoms, 32 k-points, 2 steps) to 13 min (14 atoms, 32 k-points, 12 steps) on 16 vCPUs (Intel Xeon), summing to 24 min.", "r²SCAN+U+rVV10 single point with band energies, 3 runs (14 atoms, spin-polarised): from 1.7 min (18 k-points, bands at 16 k-points) to 4.4 min (96 k-points, bands at 42 k-points) on 16 vCPUs (Intel Xeon), summing to 9.7 min.", "r²SCAN+U+rVV10+SOC single point with band energies, 2 runs (14 atoms, 18 k-points): 6.6 min (bands at 16 k-points) and 23 min (with a search for the band edges over many further k-points) on 16 vCPUs (Intel Xeon).", "Together these used 33 vCPU-hours."]}}